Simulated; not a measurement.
{"series": "Exchange of OtBu in Ga(OtBu)3 with a co-reactant, in the gas", "what_changes": "the co-reactant", "about": "These values are gathered from the members' own records, and the series may have further members that aren't given here. A pair of members is compared in the methods that have both. The methods disagree on it if two put it in opposite orders, each by more than any stated margin, and it's otherwise too close to tell if one is within that margin. Signs are counted likewise. A percentage is null where the mean size is within the margin. Agreement between methods doesn't show that they're right.", "quantities": [{"quantity": "the reaction's enthalpy at 298 K, in kJ/mol", "methods_and_checks": ["Single points, in Gaussian bases, on PBE0-D3(BJ) structures, with shared vibrational and spin–orbit terms. CCSD(T) is in a triple-zeta basis, with MP2's correction to quadruple zeta. A member may never have been made. The check that follows covers only the members that are marked as within it. On 30 measured exchange enthalpies (nearly all the mean, per ligand, of replacing all of a centre's halides, methyls or hydrides with HF or water), ωB97M-V is off by a mean of 5 kJ/mol (11%), and passes the marks that were set beforehand."], "members": [{"member": "HF, which leaves F on the centre and gives H–OtBu", "ωB97M-V": -19.5, "PBE0-D3(BJ)": -20.3, "r²SCAN-D4": -23.4, "ωB97M(2)": -17.4, "CCSD(T)": -12.2}, {"member": "NH3, which leaves NH2 on the centre and gives H–OtBu", "ωB97M-V": 26.8, "PBE0-D3(BJ)": 24.1, "r²SCAN-D4": 29.4, "ωB97M(2)": 29.9, "CCSD(T)": 28.9}, {"member": "H2O, which leaves OH on the centre and gives H–OtBu", "ωB97M-V": 6.2, "PBE0-D3(BJ)": 4.6, "r²SCAN-D4": 4.7, "ωB97M(2)": 6.9, "CCSD(T)": 8.4}, {"member": "H2S, which leaves SH on the centre and gives H–OtBu", "ωB97M-V": -24.3, "PBE0-D3(BJ)": -33.0, "r²SCAN-D4": -25.9, "ωB97M(2)": -22.5, "CCSD(T)": -21.1}], "agreement": {"margin": 4.0, "all methods": {"on_each_member's_sign": {"agree": 4, "disagree": 0}, "on_each_pair's_order": {"agree": 5, "disagree": 0, "too_close_to_tell": 1}}, "PBE0-D3(BJ) against ωB97M-V": {"on_each_member's_sign": {"agree": 4, "disagree": 0}, "on_each_pair's_order": {"agree": 6, "disagree": 0}, "mean_difference": -3.45, "mean_absolute_difference_as_percent_of_the_mean_size": 18.0, "mean_absolute_difference_in_changes_between_members_as_percent_of_their_mean_size": 13.9}, "r²SCAN-D4 against ωB97M-V": {"on_each_member's_sign": {"agree": 4, "disagree": 0}, "on_each_pair's_order": {"agree": 5, "disagree": 0, "too_close_to_tell": 1}, "mean_difference": -1.1, "mean_absolute_difference_as_percent_of_the_mean_size": 12.5, "mean_absolute_difference_in_changes_between_members_as_percent_of_their_mean_size": 10.9}, "ωB97M(2) against ωB97M-V": {"on_each_member's_sign": {"agree": 4, "disagree": 0}, "on_each_pair's_order": {"agree": 6, "disagree": 0}, "mean_difference": 1.93, "mean_absolute_difference_as_percent_of_the_mean_size": 10.0, "mean_absolute_difference_in_changes_between_members_as_percent_of_their_mean_size": 4.2}, "CCSD(T) against ωB97M-V": {"on_each_member's_sign": {"agree": 4, "disagree": 0}, "on_each_pair's_order": {"agree": 6, "disagree": 0}, "mean_difference": 3.7, "mean_absolute_difference_as_percent_of_the_mean_size": 19.3, "mean_absolute_difference_in_changes_between_members_as_percent_of_their_mean_size": 9.3}}}, {"quantity": "the saddle point's enthalpy over the separate reactants at 298 K, in kJ/mol", "methods_and_checks": ["Single points, in Gaussian bases, on PBE0-D3(BJ) structures, with shared vibrational and spin–orbit terms. CCSD(T) is in a triple-zeta basis, with MP2's correction to quadruple zeta. A member may never have been made. The check that follows covers only the members that are marked as within it. A check on 9 measured activation energies (of β-hydride elimination from alkyls of B, Al and Ga, and of the decay of SiH4, Si2H6 and GeH4) missed its marks, as only 5 gave a saddle in PBE0. With ωB97M-V added for such saddles, 9 of the same cases give one, and ωB97M-V is off by a mean of 10 kJ/mol (6.3%), and most on Si2H6, whose saddle lies under its products. Its changes between like molecules are 83% off, and too few are clear for a verdict. Any complex of the two reactants isn't calculated here. Where a Lewis acid meets a base such as NH3 or H2O, the barrier from their complex can be higher by 100 kJ/mol or more."], "members": [{"member": "NH3, which leaves NH2 on the centre and gives H–OtBu", "note": "The saddle lies below the separate reactants, which first bind to each other. In enthalpy the saddle lies below the separate products, so parting those takes more than this barrier.", "ωB97M-V": -23.2, "PBE0-D3(BJ)": -30.4, "r²SCAN-D4": -31.0, "ωB97M(2)": -18.3}, {"member": "H2O, which leaves OH on the centre and gives H–OtBu", "note": "The saddle lies below the separate reactants, which first bind to each other. In enthalpy the saddle lies below the separate products, so parting those takes more than this barrier.", "ωB97M-V": -35.6, "PBE0-D3(BJ)": -39.2, "r²SCAN-D4": -45.4, "ωB97M(2)": -31.0}, {"member": "H2S, which leaves SH on the centre and gives H–OtBu", "note": "The saddle lies below the separate reactants, which first bind to each other.", "ωB97M-V": -19.6, "PBE0-D3(BJ)": -32.7, "r²SCAN-D4": -35.2, "ωB97M(2)": -17.4}], "agreement": {"margin": 4.0, "all methods": {"on_each_member's_sign": {"agree": 3, "disagree": 0}, "on_each_pair's_order": {"agree": 2, "disagree": 0, "too_close_to_tell": 1}}, "PBE0-D3(BJ) against ωB97M-V": {"on_each_member's_sign": {"agree": 3, "disagree": 0}, "on_each_pair's_order": {"agree": 2, "disagree": 0, "too_close_to_tell": 1}, "mean_difference": -7.97, "mean_absolute_difference_as_percent_of_the_mean_size": 30.5, "mean_absolute_difference_in_changes_between_members_as_percent_of_their_mean_size": 59.4}, "r²SCAN-D4 against ωB97M-V": {"on_each_member's_sign": {"agree": 3, "disagree": 0}, "on_each_pair's_order": {"agree": 2, "disagree": 0, "too_close_to_tell": 1}, "mean_difference": -11.1, "mean_absolute_difference_as_percent_of_the_mean_size": 42.3, "mean_absolute_difference_in_changes_between_members_as_percent_of_their_mean_size": 48.8}, "ωB97M(2) against ωB97M-V": {"on_each_member's_sign": {"agree": 3, "disagree": 0}, "on_each_pair's_order": {"agree": 2, "disagree": 0, "too_close_to_tell": 1}, "mean_difference": 3.9, "mean_absolute_difference_as_percent_of_the_mean_size": 14.9, "mean_absolute_difference_in_changes_between_members_as_percent_of_their_mean_size": 16.9}}}]}